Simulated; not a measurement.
{"formula": "TiNb2Mo6", "space_group": "P-1", "property": "relaxed structure and formation energy", "method": {"name": "r²SCAN", "program": "dft", "known_error": "On alloys and other crystals with few anions or none in our tests, it missed measured formation enthalpies by 0.05 eV per atom and volumes by 1.5% on average. Its competing phases and elements may have used any of our builds. Put on one zero, their energies agreed within 0.13 meV per atom in nine of ten, but about one magnetic run in fifty ended in another state."}, "notes": ["A learned potential took the relaxation's first steps, and DFT finished it. No distortion of lower symmetry was looked for, except any that an order of spins or orbitals brings, so the crystal may be unstable against one.", "The hull is built from a list of measured and predicted phases of these elements, in the same method. Most of those were relaxed by a learned potential and then loosely by DFT, which in a few left the potential's cell as it was.", "In our tests the cohesive energies of 22 transition metals missed by 0.4 eV per atom on average, and a compound carries its elements' errors in proportion.", "The states at the Fermi level are averaged over about 0.1 eV.", "A label such as Mo1 counts that element's sites, in the structure's order.", "The formation energy is relative to ω-Ti (lower in r²SCAN than its usual form), bcc Nb and bcc Mo.", "Our list of phases has no other structure of this formula, so none was compared."], "structure": {"cell": {"a": 2.8, "b": 6.874, "c": 7.745, "alpha": 100.96, "beta": 90.16, "gamma": 97.89}, "sites": [["Ti", "1a", 0, 0, 0], ["Nb", "2i", 0.1138, 0.3321, 0.5577], ["Mo", "2i", 0.233, 0.6681, 0.1083], ["Mo", "2i", 0.3431, 0.002, 0.6698], ["Mo", "2i", 0.4524, 0.3314, 0.2168]], "relaxed_in": "r²SCAN", "before_relaxation": {"source": "a calculated one from the Alexandria database", "space_group": "P-1", "cell": {"a": 2.793, "b": 6.934, "c": 7.791, "alpha": 100.87, "beta": 90.13, "gamma": 97.97}, "sites": [["Ti", "1a", 0, 0, 0], ["Nb", "2i", 0.1141, 0.332, 0.5573], ["Mo", "2i", 0.2316, 0.6682, 0.1077], ["Mo", "2i", 0.3417, 0.0017, 0.67], ["Mo", "2i", 0.45, 0.331, 0.2167]]}}, "values": {"formation_energy_eV_per_atom": -0.093, "energy_above_hull_meV_per_atom": 44, "cohesive_energy_eV_per_atom": 5.8, "band_gap_eV": 0.0, "states_at_fermi_level_per_eV_per_atom": 0.6, "unenhanced_sommerfeld_coefficient_mJ_per_K2_per_mol_of_atoms": 1.42, "density_g_per_cm3": 9.27, "volume_Å3_per_atom": 16.1, "magnetic_order": "none", "dimensions_of_bonding": 3, "is_polar": false, "nearest_neighbours_Å": {"Mo–Mo": 2.67, "Ti–Mo": 2.71, "Nb–Mo": 2.73}, "neighbours": {"Ti": "12 Mo (6 at 2.71 to 2.74 and 6 at 3.14 to 3.15 Å) and 2 Ti at 2.80 Å", "Nb": "10 Mo (5 at 2.73 to 2.81 and 5 at 3.16 to 3.23 Å) and 4 Nb (1 at 2.78, 2 at 2.80 and 1 at 3.20 Å)", "Mo1": "10 Mo (6 at 2.67 to 2.80 and 4 at 3.14 to 3.20 Å), 2 Ti at 2.73 and 3.15 Å and 2 Nb at 2.77 and 3.16 Å", "Mo2": "8 Mo (5 at 2.70 to 2.80 and 3 at 3.20 to 3.25 Å), 4 Nb (2 at 2.73 to 2.77 and 2 at 3.16 to 3.18 Å) and 2 Ti at 2.74 and 3.15 Å", "Mo3": "8 Mo (5 at 2.67 to 2.80 and 3 at 3.16 to 3.22 Å), 2 Ti at 2.71 and 3.14 Å and 4 Nb (2 at 2.75 to 2.81 and 2 at 3.22 to 3.23 Å)"}, "lowest_mixture_of_other_formulas": [{"formula": "Nb4Mo5", "space_group": "P-3m1", "share_of_atoms": 0.4, "formation_energy_eV_per_atom": -0.133, "structure_is_by_analogy": true}, {"formula": "TiMo4", "space_group": "R-3m", "share_of_atoms": 0.333, "formation_energy_eV_per_atom": -0.137, "structure_is_from": "OQMD"}, {"formula": "TiNbMo4", "space_group": "Cmmm", "share_of_atoms": 0.267, "formation_energy_eV_per_atom": -0.143, "structure_is_from": "Alexandria"}], "energy_above_that_mixture_meV_per_atom": 44}, "notes_on_the_results": {"notes": ["No lower state came from starting with parallel or opposed spins. The first, coarse run had moments, which died in the relaxation."]}, "run_times": {"relaxation_and_ground_state": ["The learned potential PET-MAD, first guess at the structure, which DFT may not use (9 atoms): 9 s on 4 vCPUs (AMD EPYC).", "r²SCAN single point (9 atoms, 72 k-points, spin-polarised): 22 s on 4 vCPUs (AMD EPYC).", "r²SCAN single point, 14 runs: from 7 s (9 atoms, 264 k-points, spin-polarised, light settings) to 30 s (18 atoms, 144 k-points, spin-polarised, light settings) on 16 vCPUs (AMD EPYC), summing to 3.8 min.", "r²SCAN relaxation, 3 runs (9 atoms): from 33 s (648 k-points, 6 steps) to 40 s (280 k-points, spin-polarised, 9 steps) on 16 vCPUs (AMD EPYC), summing to 1.8 min.", "r²SCAN single point with band energies (9 atoms, 320 k-points, bands at 772 k-points): 25 s on 16 vCPUs (AMD EPYC).", "Together these used 98 vCPU-minutes."]}}